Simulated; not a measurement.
{"formula": "Na3BaSr2Bi3", "space_group": "Amm2", "property": "relaxed structure and formation energy", "method": {"name": "r²SCAN+rVV10", "program": "our DFT code"}, "notes": ["A learned potential took the relaxation's first steps, and DFT finished it. No distortion of lower symmetry was looked for, except any that an order of spins or orbitals brings, so the crystal may be unstable against one.", "The values with spin–orbit coupling rest on a further run, with no atom moved. All the others leave it out. In our tests on six compounds, our DFT code and VASP differed by 0.01 eV per atom on average in the coupling's effect on the formation energy.", "The hull is built from a list of measured and predicted phases of these elements, in the same method. Most of those were relaxed by a learned potential and then loosely by DFT, which in a few left the potential's cell as it was.", "Without spin–orbit coupling, which lowers free atoms of Tl, Pb, Bi and Po, the cohesive energy is too high.", "A label such as Na1 counts that element's sites, in the structure's order.", "Our list of phases has no other structure of this formula, so none was compared.", "Its two gaps alone don't show whether spin–orbit coupling has inverted the bands.", "Without spin–orbit coupling, the gap in r²SCAN+rVV10 of a compound of Pb, Bi or Po can be far wider than the real one, as it is in PbTe and Bi₂Te₃.", "With spin–orbit coupling a gap in r²SCAN+rVV10 is usually too narrow, unless the bands are inverted, so it needn't be nearer the real one than the gap without."], "values": {"formation_energy_eV_per_atom": -0.935, "energy_above_hull_meV_per_atom": 1, "cohesive_energy_eV_per_atom": 2.84, "band_gap_eV": 0.92, "gap_is_direct": true, "least_direct_gap_eV": 0.92, "density_g_per_cm3": 5.46, "volume_Å3_per_atom": 34.11, "magnetic_order": "none", "formation_energy_with_spin_orbit_eV_per_atom": -0.917, "band_gap_with_spin_orbit_eV": 0.48, "least_direct_gap_with_spin_orbit_eV": 0.48, "dimensions_of_bonding": 3, "is_polar": true, "nearest_neighbours_Å": {"Na–Bi": 3.17, "Sr–Bi": 3.49, "Ba–Bi": 3.59}, "neighbours": {"Na1": "4 Bi (2 at 3.17 and 2 at 3.31 Å), 2 Na at 3.49 Å, 2 Ba at 3.75 Å and 4 Sr at 3.97 Å", "Na2": "4 Bi (1 at 3.22, 2 at 3.24 and 1 at 3.28 Å), 2 Na at 3.49 and 3.55 Å, 4 Sr (2 at 3.83 and 2 at 3.91 Å) and 2 Ba at 3.98 Å", "Ba": "5 Bi (1 at 3.59 and 4 at 3.61 Å), 6 Na (2 at 3.75 and 4 at 3.98 Å) and 4 Sr (2 at 4.36 and 2 at 4.43 Å)", "Sr": "5 Bi (1 at 3.49, 2 at 3.52 and 2 at 3.53 Å), 6 Na (2 at 3.83, 2 at 3.91 and 2 at 3.97 Å), 2 Sr at 4.34 Å and 2 Ba at 4.36 and 4.43 Å", "Bi1": "6 Na (2 at 3.17 and 4 at 3.24 Å), 2 Sr at 3.49 Å and 1 Ba at 3.59 Å", "Bi2": "3 Na (1 at 3.22, 1 at 3.28 and 1 at 3.31 Å), 4 Sr (2 at 3.52 and 2 at 3.53 Å) and 2 Ba at 3.61 Å"}, "lowest_mixture_of_other_formulas": [{"formula": "NaSrBi", "space_group": "P-62m", "share_of_atoms": 0.667, "formation_energy_eV_per_atom": -0.919, "structure_is_by_analogy": true}, {"formula": "NaBaBi", "space_group": "P-62m", "share_of_atoms": 0.333, "formation_energy_eV_per_atom": -0.97, "structure_is_from": "the Materials Project"}], "energy_above_that_mixture_meV_per_atom": 1}, "structure": {"cell": {"a": 4.996, "b": 14.738, "c": 8.337}, "sites": [["Na", "2a", 0, 0, 0], ["Na", "4d", 0, 0.1205, 0.3601], ["Ba", "2b", 0.5, 0, 0.6648], ["Sr", "4e", 0.5, 0.2086, 0.0348], ["Bi", "2b", 0.5, 0, 0.2338], ["Bi", "4d", 0, 0.1712, 0.7437]], "relaxed_in": "r²SCAN+rVV10", "before_relaxation": {"source": "a calculated one from the Open Quantum Materials Database", "space_group": "Amm2", "cell": {"a": 5.006, "b": 14.789, "c": 8.381}, "sites": [["Na", "2a", 0, 0, 0], ["Na", "4d", 0, 0.1212, 0.3612], ["Ba", "2b", 0.5, 0, 0.6654], ["Sr", "4e", 0.5, 0.2092, 0.0338], ["Bi", "2b", 0.5, 0, 0.2347], ["Bi", "4d", 0, 0.1713, 0.7439]]}}, "notes_on_the_results": {"notes": ["The formation energy is relative to bcc Na, bcc Ba, fcc Sr (ferromagnetic in r²SCAN+rVV10, unlike the real metal; the moments lower that metal by about 8 meV per Sr atom) and rhombohedral Bi.", "No moments survive from a start with parallel spins.", "The band gap is direct, at Γ."], "on_the_method": {"known_error": "On compounds with a large volume per atom in our tests, it missed measured formation enthalpies by 0.06 eV per atom and volumes by 1.7% on average. Its competing phases and elements may have used any of our builds. Put on one zero, their energies agreed within 0.13 meV per atom in nine of ten, but about one magnetic run in fifty ended in another state."}}, "run_times": {"relaxation_and_ground_state": ["The learned potential PET-MAD, first guess at the structure, which DFT may not use (9 atoms): 9 s on 4 vCPUs (Intel Xeon).", "Our DFT code, r²SCAN+rVV10 single point, 3 runs (9 atoms): from 15 s (45 k-points) to 27 s (120 k-points) on 4 vCPUs (Intel Xeon), summing to 64 s.", "Our DFT code, r²SCAN+rVV10 relaxation (9 atoms, 60 k-points, 4 steps): 12 s on 16 vCPUs (Intel Xeon).", "Our DFT code, r²SCAN+rVV10 single point with band energies (9 atoms, 80 k-points, bands at 96 k-points): 15 s on 16 vCPUs (Intel Xeon).", "Our DFT code, r²SCAN+rVV10 single point with band energies (9 atoms, 80 k-points, bands at 4 k-points): 18 s on 4 vCPUs (Intel Xeon).", "Our DFT code, r²SCAN+rVV10+SOC single point with band energies, 2 runs (9 atoms, 45 k-points): 18 s (with a search for the band edges over many further k-points) and 20 s (bands at 9 k-points) on 16 vCPUs (Intel Xeon).", "Together these used 23 vCPU-minutes."]}}